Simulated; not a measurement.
{"formula": "TiSi2O6", "space_group": "C2/c", "property": "point defect", "of": {"defect": "O vacancy", "site": ["O", "8f", 0.1419, 0.4931, 0.9574]}, "method": {"name": "HSE06 supercell at one k-point, with the atoms held where r²SCAN left them after a search in PBEsol, and corrected for its size", "program": "VASP 6.6.1, with our DFT code for the band gap and the permittivities, and pydefect 0.10.1 for the correction", "known_error": "Seven anion vacancies' levels were 0.5 eV from measured ones on average."}, "notes": ["Only the nearest neighbours are listed, so longer bonds may be left out.", "In such a compound of Ti, HSE06's gap may be too wide as well as too narrow, and the levels' depths err with it.", "The remaining notes are on the crystal's structure and ground state.", "In a wide-gap oxide of Ti, V, Nb, Ta, Mo or W, the gap in r²SCAN is typically 0 to 15% below the measured edge of absorption, by our tests."], "structure": {"cell": {"a": 9.615, "b": 8.729, "c": 5.312, "beta": 109.93}, "sites": [["Ti", "4e", 0, 0.1083, 0.25], ["Si", "8f", 0.2017, 0.4164, 0.2499], ["O", "8f", 0.1166, 0.0697, 0.6332], ["O", "8f", 0.1397, 0.2422, 0.2226], ["O", "8f", 0.1419, 0.4931, 0.9574]], "relaxed_in": "r²SCAN", "starting_structure": "a calculated one from the Materials Project"}, "values": {"host_band_gap_eV": 5.21, "stable_charges": [2, 1, 0], "transition_levels": [{"charges": "+2/+1", "above_valence_band_eV": 3.46, "below_conduction_band_eV": 1.75}, {"charges": "+1/0", "above_valence_band_eV": 4.24, "below_conduction_band_eV": 0.97}]}, "ground_state": {"method": "r²SCAN", "program": "our DFT code", "energy_above_hull_meV_per_atom": 24, "magnetic_order": "none"}, "notes_on_the_results": {"notes": ["Charges from +2 to −2 were calculated, in a supercell of 72 atoms whose images lie 9.6 Å apart. There, at one mean-value k-point, away from Γ, VASP relaxed 15 defect structures with PBEsol, and then, with r²SCAN, the best at each charge that the defect held. A relaxation stops, often at its first step in the second functional, once it is predicted to gain under 4 meV more in the first or 8 meV in the second, and that gain is counted. One that runs out of steps may have up to 50 meV left. The size correction (after Kumagai and Oba) uses a static permittivity of 7.9 to 10.0 by axis. Of three sites it is on the one that is lowest at a charge of +2, by 0.00 and 0.45 eV in PBEsol. Its other charges were started only there, and on another site its levels may differ.", "VASP then ran HSE06 on three of the defect's structures and on the perfect cell, with the atoms held. Those are the states that were stable in r²SCAN or might become so, and the hybrid hasn't tested any other charge. The valence-band top is the perfect cell's highest level, moved by r²SCAN's step from its k-point to the true top, and the gap of 5.2 eV is HSE06's by our DFT code.", "As the Fermi level rises through the gap, the defect's charge goes from +2 to +1, then 0. (+2/+1) lies 3.46 eV above the valence-band top and 1.75 eV below the conduction-band bottom. (+1/0) lies 4.24 eV above the valence-band top and 0.97 eV below the conduction-band bottom. No negative state was found to be stable in the gap.", "Counting from the valence-band top, the study from r²SCAN's energies, in the same gap, has (+2/+1) at 3.12 eV; (+1/0) unsettled at 4.36 eV. That study's energy at a charge of +1 isn't plain r²SCAN's, whose self-interaction tends to spread a carrier. The trapped electron's energy is taken from its orbital, as calculated in the same structure without that carrier.", "At a charge of +2, one Si atom nearby moves 1.3 Å away from the site, and then has 4 O at 1.60 to 1.75 Å, while one other Si atom moves 0.8 Å away from the site. At a charge of +1, with one unpaired electron and 93% of the atoms' spin on one Ti, one Si atom nearby moves 1.2 Å away from the site, and then has 4 O at 1.61 to 1.72 Å, while one other Si atom moves 0.8 Å away from the site. At a charge of 0, its 2 nearest Si (at first 1.61 Å away) move about 0.25 Å inwards.", "With self-interaction taken out, the study in r²SCAN traps an electron 2.09 eV from the conduction-band bottom, at a charge of +1. Methods can differ by half an eV or more on such a carrier, even on one structure."]}, "run_times": {"this_property": ["Our DFT code, r²SCAN single point (18 atoms, 48 k-points): 3 s on 16 vCPUs (AMD EPYC).", "Our DFT code, HSE06 single point with band energies (18 atoms, 30 k-points, bands at 3 k-points): 72 s on 16 vCPUs (Intel Xeon).", "Our DFT code, r²SCAN single point with band energies (18 atoms, 96 k-points, bands at 4 k-points): 2 s on one H100 GPU.", "Our DFT code, r²SCAN DFPT Γ-point phonons, permittivity and Born charges with their ground state (18 atoms, 48 k-points, further k-points of its own for the field's response): 4 s on one H100 GPU.", "pydefect, finite-size charge corrections, 20 runs: 2 to 4 s each on 4 vCPUs, summing to 47 s.", "Its runs, timed or not, include those on the perfect crystal, and the semilocal search for the defect's structures."]}}